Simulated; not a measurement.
{"title": "Diffusion of Ta through Ti₂AlN, by Al vacancies", "series": ["Guests in Ti₂AlN, on the Al site", "Ta in conducting nitrides, on a metal's site"], "method": "Plane-wave PAW DFT in our DFT code, in a neutral periodic cell of the ideal crystal, of fixed size, at 0 K, with no zero-point energy or spin–orbit coupling. The learned potential PET-OMat-S 1.0 proposed starting structures, and gives none of the values. r²SCAN relaxed them with quicker settings: a 2×2×2 k-mesh, a smearing of 0.2 eV, coarser grids, larger cores for a host's late metals, and plane waves that fade out around 390 eV. r²SCAN's energies are single points at those structures, on a 6×6×5 mesh (interpolated from a coarser one) with that cutoff at 510 eV and a search for lower electronic and magnetic states, and are extrapolated from a smearing of 0.1 eV to none. PBEsol, RPBE and optB86b-vdW gave single points on the coarse mesh, with spin only where r²SCAN has moments and with those structures stretched to each one's own lattice, and take r²SCAN's correction for the mesh. Tantalum has 13 valence electrons.", "search": "The potential found 10 forms and tried 34 paths between them. r²SCAN then made 11 relaxations, screened the saddles that could matter by single points, and made 3 climbing-image elastic bands, from bent starts. No saddle's vibrations were calculated. The search allows one vacancy, within 5.9 Å of the guest, and at most one host atom on a wrong site, so it leaves out clusters of vacancies. This is diffusion through the perfect lattice, while in a real film grain boundaries are often much faster.", "definitions": "The migration barrier is the highest saddle of the lowest path found on which the guest can travel without end, over the defect's lowest form. The pair has to travel as a whole, so the vacancy must also get round the guest, or leave it and come back. A binding energy is positive where the two attract. The activation energies are the highest saddle over the lone guest on its site, with and without the cost of making the vacancy, and hold at low temperature while few guests are paired. But where a vacancy costs less than the binding energy, most guests on these sites are paired in equilibrium, so the one with equilibrium vacancies counts from the pair, and equals the migration barrier. Clusters aren't allowed for. A guest that prefers another sort of site has to pay that difference too. A removed host atom joins its own pure element (hexagonal close-packed Ti; face-centred cubic Al; N₂ gas), so energies for different sites aren't for one equilibrium. A relaxation volume is by how much the defect would swell the crystal at a fixed shape (which the bulk modulus also assumes), and directions are on the conventional cell's three axes.", "known_errors": "Against measurements, the main method's activation energies with equilibrium vacancies, taken at a pure element's chemical potential or midway between the two and not at these records' narrower limits, were 51% off on average (2.25 eV, and at worst 101% too high, for Mo in MoSi₂) for 10 cases in TiC, ZrC, NbC, NiAl, MoSi₂, TiSi₂, CoSi₂ and TiN, and 9 were too high. That misses our mark for the values. The other functionals erred alike. The cell's size and the search's limits explain a part. The rest, which wasn't tested, is probably that real samples are off stoichiometry, and diffuse by clusters of defects or along boundaries. So diffusion in a real film may be many decades faster. The barrier wasn't checked apart from the other terms. In tests, a final mesh 1.6 times as dense moved 9 barriers by 0.01 eV on average (0.4% of their size, and 0.03 eV at most), and 21 vacancies' formation energies by 0.03 eV on average (1.4% of their size, and 0.13 eV at most). Cells of twice the size moved 14 barriers by 0.09 eV on average (3.0% of their size, and 0.39 eV at most), and 12 vacancies' formation energies by 0.07 eV on average (2.3% of their size, and 0.29 eV at most). VASP in our DFT code's place moved 7 barriers by 0.01 eV on average (0.3% of their size, and 0.02 eV at most), and 4 vacancies' formation energies by 0.01 eV on average (0.3% of their size, and 0.02 eV at most). The search can miss a lower path or form. Of 53 routes that a test searched again, twice as hard and with other potentials, 4 ended with a saddle or a resting form over 0.1 eV lower, and 2 with one that much higher, by up to 23% of the barrier. Binding energies are less sure in proportion. The denser mesh moved 7 of them by 0.03 eV on average (9% of their size, and 0.06 eV at most), and the larger cells moved 10 by 0.04 eV (10%, and 0.14 eV at most).", "host": {"name": "Ti₂AlN", "structure": "layered MAX phase", "space_group": "P6_3/mmc (194)", "r²SCAN lattice constants, Å": [2.977, 2.977, 13.621], "r²SCAN bulk modulus, GPa": 167, "supercell": "128 sites, at least 11.91 Å from their images", "formation energy, eV per atom": {"r²SCAN": -1.3, "PBEsol": -1.29, "RPBE": -1.07, "optB86b-vdW": -1.28}, "r²SCAN mean Bader charges, e": {"Ti": 1.36, "Al": -0.84, "N": -1.88}}, "values": {"migration barrier, eV": {"r²SCAN": 1.05, "PBEsol": 0.91, "RPBE": 0.86, "optB86b-vdW": 0.87}, "vacancy's formation energy, eV": {"against pure Al": {"r²SCAN": 3.28, "PBEsol": 3.17, "RPBE": 2.95, "optB86b-vdW": 3.13}}, "activation energy with equilibrium vacancies, eV": {"against pure Al": {"r²SCAN": 4.29, "PBEsol": 4.07, "RPBE": 3.79, "optB86b-vdW": 3.99}}, "binding energy of the lowest pair, eV": {"r²SCAN": 0.03, "PBEsol": 0.01, "RPBE": 0.02, "optB86b-vdW": 0.01}, "activation energy at a fixed concentration of vacancies, eV": {"r²SCAN": 1.02, "PBEsol": 0.9, "RPBE": 0.85, "optB86b-vdW": 0.86}, "r²SCAN binding energy of a pair 5.16 Å apart, eV": 0.03, "the path's highest hop that moves the guest": {"in which": "the guest moves 2.98 Å", "its top over the lowest pair, eV": {"r²SCAN": 1.05, "PBEsol": 0.86, "RPBE": 0.86, "optB86b-vdW": 0.83}}, "directions": "That barrier is for travel within the (0 0 1) plane or any equivalent. No way in all three dimensions was established. A vacancy that goes further than 5.9 Å from the guest wasn't tried, and might open more directions at that barrier.", "agreement": "r²SCAN, PBEsol, RPBE and optB86b-vdW put the migration barrier from 0.86 to 1.05 eV, a spread of 18% of r²SCAN's value."}, "rates": {"about": "Each is log₁₀ of a rate in s⁻¹, as ν exp(−E/kT) with that functional's energy. ν is 1.7 THz, the frequency in a sine-shaped well of the limiting hop's r²SCAN height, length and mass. That leaves out the entropy and the number of equivalent hops, which can add two or more decades, and an error of 0.1 eV is 0.75 decades at 400 °C.", "one pair's passages over the highest saddle": {"100 °C": {"r²SCAN": -1.9, "PBEsol": -0.1, "RPBE": 0.6, "optB86b-vdW": 0.5}, "400 °C": {"r²SCAN": 4.4, "PBEsol": 5.4, "RPBE": 5.8, "optB86b-vdW": 5.7}, "800 °C": {"r²SCAN": 7.3, "PBEsol": 7.9, "RPBE": 8.2, "optB86b-vdW": 8.1}}}, "the lowest form, in r²SCAN": {"form": "The guest is on a site of Al, 0.02 Å from its centre. Empty site: Al (5.2 Å from the guest).", "guest's nearest atoms' distances, Å": {"Ti": [2.83, 2.83, 2.83, 2.83, 2.84, 2.84], "Al": [2.95, 2.95, 2.95, 2.96, 2.99, 2.99]}, "guest's Bader charge, e": -1.21, "guest's Bader volume, Å³": 25.6, "guest's moment, μB": 0.01, "relaxation volume, Å³": 2.2, "atoms around the guest (x y z from it, Å)": "Ti 1.47 -0.86 2.26; Ti -0.01 1.70 2.26; Ti -0.01 1.70 -2.26; Ti 1.47 -0.86 -2.26; Ti -1.49 -0.86 2.25; Ti -1.49 -0.86 -2.25; Al 2.95 -0.04 0.00; Al 1.44 2.58 0.00; Al 1.49 -2.55 0.00; Al -1.47 2.57 0.00; Al -1.55 -2.55 0.00; Al -2.99 -0.07 0.00"}, "the highest saddle, in r²SCAN": {"on a hop in which": "the guest moves 2.98 Å", "guest's nearest atoms' distances, Å": {"Ti": [2.58, 2.58, 3.02, 3.02, 3.03, 3.03], "Al": [2.63, 2.79]}, "guest's Bader charge, e": -1.17, "guest's Bader volume, Å³": 29.5, "guest's moment, μB": 0.0, "relaxation volume, Å³": 1.7, "atoms around the guest (x y z from it, Å)": "Ti -0.96 0.57 -2.33; Ti -0.96 0.57 2.33; Al 2.29 -1.30 0.00; Al -2.41 1.40 0.00; Ti 0.57 -1.97 -2.21; Ti 0.57 -1.97 2.21; Ti 2.01 0.52 -2.21; Ti 2.01 0.52 2.21"}, "path": {"about": "Energies here are r²SCAN's with the quicker settings, over form A, which is the lowest with the final ones. These hops can be repeated without end, and each round advances the guest by 2.58 Å along [2 1 0] on average.", "forms": {"A": {"energy, eV": 0.0, "form": "The guest is on a site of Al, 0.02 Å from its centre. Empty site: Al (5.2 Å from the guest)."}, "B": {"energy, eV": -0.02, "form": "The guest is on a site of Al, 0.04 Å from its centre. Empty site: Al (5.1 Å from the guest)."}, "C": {"energy, eV": 0.09, "form": "The guest is on a site of Al, 0.01 Å from its centre. Empty site: Al (3.0 Å from the guest)."}}, "hops": [{"from": "B", "to": "C", "in which": "an atom of Al moves 2.99 Å", "top, eV": 0.95}, {"from": "C", "to": "C", "in which": "the guest moves 2.98 Å", "top, eV": 1.07}, {"from": "C", "to": "C", "in which": "an atom of Al moves 2.72 Å", "top, eV": 0.65}, {"from": "C", "to": "B", "in which": "an atom of Al moves 2.99 Å", "top, eV": 0.95}]}, "run_times": ["r²SCAN relaxation of the perfect supercell, in our DFT code (128 atoms): 70 s on 16 vCPUs (AMD EPYC).", "r²SCAN single points at the full cutoff, on the fine mesh with a search for lower electronic states, and on the coarse mesh, in our DFT code, 7 runs (127 to 128 atoms): 373 to 3,011 s each on 32 vCPUs (AMD EPYC, Intel Xeon).", "single points in PBEsol, RPBE, optB86b-vdW, in our DFT code, 4 runs (127 to 128 atoms): 147 to 3,735 s each on 8 vCPUs (AMD EPYC, AMD EPYC 9755).", "relaxations of a reference crystal or molecule in each functional, in our DFT code, 10 runs (1 to 8 atoms): 5 to 39 s each on 8 vCPUs (AMD EPYC, Intel Xeon).", "a search for forms and paths with the learned potential PET-OMat-S 1.0, which only proposes structures (127 atoms): 324 s on 8 vCPUs (AMD EPYC).", "a stretch of the search for the lowest path, which is many r²SCAN relaxations and elastic bands, in our DFT code, 4 runs (127 atoms): 3 to 4,750 s each on 16 vCPUs (AMD EPYC, Intel Xeon).", "a search for single sites' forms with the learned potential PET-OMat-S 1.0, which only proposes structures, 2 runs (127 to 128 atoms): 81 to 326 s each on 4 vCPUs (AMD EPYC).", "r²SCAN relaxations of one site, in our DFT code, 2 runs (127 to 128 atoms): 142 to 291 s each on 8 vCPUs (AMD EPYC)."]}